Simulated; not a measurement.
{"formula": "Ag4MgF6", "space_group": "P4/mnc", "property": "dielectric response", "method": {"name": "r²SCAN perturbation theory, at 0 K", "program": "dft"}, "notes": ["In our tests on crystals that have gaps under 1.5 eV and no Pb or Bi, the electronic permittivity was up to 40% off.", "The indices and the reflectance, at normal incidence, hold well below the gap and above the vibrations, and the polarisability is by Clausius and Mossotti's relation. A single permittivity is a mean over directions, and the single index and the reflectance follow from the mean electronic permittivity. The principal indices are listed lowest first, and the birefringence is their spread.", "Tensors have x along a and y in the plane of a and b, and a Born tensor is that of the atom at its site's listed position, with a row for each direction of the field. An element's sites are numbered in the structure's order.", "The listed frequencies are harmonic, at Γ and transverse, with each degenerate set given once, and a negative one is imaginary. Stability away from Γ wasn't calculated.", "The remaining notes are on the crystal's structure and ground state.", "r²SCAN puts Cu's and Ag's filled d levels too high, so such a compound's gap is typically 1 to 2 eV too narrow, and can close."], "caution": "Some of these results are doubtful; see the notes after them.", "structure": {"cell": {"a": 6.533, "c": 7.156}, "sites": [["Ag", "8g", 0.1512, 0.6512, 0.25], ["Mg", "2a", 0, 0, 0], ["F", "4e", 0, 0, 0.2719], ["F", "8h", 0.0978, 0.2887, 0]], "relaxed_in": "r²SCAN", "starting_structure": "a calculated one from the Alexandria database"}, "values": {"static_permittivity": null, "electronic_permittivity": 3.2, "ionic_permittivity": null, "refractive_index": 1.79, "principal_refractive_indices": [1.76, 1.801, 1.801], "birefringence": 0.041, "reflectance_below_the_gap": 0.08, "electronic_polarisability_Å3_per_formula_unit": 15.4, "static_permittivity_tensor": null, "electronic_permittivity_tensor": [[3.24, 0, 0], [0, 3.24, 0], [0, 0, 3.1]], "born_charges_e": [{"site": "Ag", "mean": 1.38, "tensor": [[1.37, -0.15, 0.14], [-0.15, 1.37, -0.14], [0.19, -0.19, 1.41]]}, {"site": "Mg", "mean": 1.99, "tensor": [[2.05, 0.01, 0], [-0.01, 2.05, 0], [0, 0, 1.87]]}, {"site": "F1", "mean": -1.24, "tensor": [[-1.43, -0.07, 0], [0.07, -1.43, 0], [0, 0, -0.87]]}, {"site": "F2", "mean": -1.26, "tensor": [[-1.17, 0.14, 0], [0.16, -1.17, 0], [0, 0, -1.44]]}], "infrared_active_frequencies_cm-1": [39, 60, 72, 138, 141, 176, 181, 197, 261, 268, 300, 422, 427, 497], "permittivity_that_each_adds": null, "other_optical_frequencies_cm-1": [-31, 17, 36, 44, 78, 79, 104, 106, 107, 107, 112, 113, 119, 124, 132, 157, 161, 164, 173, 208, 249, 258, 259, 282, 285, 304, 308, 318, 323, 384, 385, 504], "highest_polar_longitudinal_frequency_cm-1": 525}, "ground_state": {"method": "r²SCAN", "program": "dft", "energy_above_hull_meV_per_atom": 75, "magnetic_order": "none"}, "notes_on_the_results": {"notes": ["The least direct gap is only 1.26 eV in r²SCAN, whose gaps are usually too narrow, so the electronic permittivity and the figures that grow with it may be too large. In our tests r²SCAN's ε∞ was 7% above measurement in GaAs, but 29% in Cu₂O, whose band edge has d states.", "The static permittivity is too unsure to count as a result. A vibration at Γ is imaginary, at 31i cm⁻¹, so in r²SCAN the crystal would distort, unless zero-point motion or heat holds it. The ions' response holds only at a minimum. Moving the atoms along the vibration at 31i cm⁻¹ would lower the space group to C2/c or P2_1/c, or further, depending on how its components are combined. As calculated, the static permittivity would be 11.0 in the plane of a and b and 8.97 along c, with a mean of 10.3.", "The lowest optical vibration's kinetic energy is 93% Ag, and the highest one's 66% Mg and 34% F.", "The structure's symmetry forbids piezoelectricity."], "on_the_method": {"known_error": "In our tests against measurements, in r²SCAN, electronic permittivities under 5, in transition metals' compounds, were typically 10% off (4 crystals)."}}, "run_times": {"this_property": ["r²SCAN DFPT Γ-point phonons, permittivity and Born charges with their ground state (22 atoms, 5×5×5 k-mesh, further k-points of its own for the field's response): 3.4 min on 16 vCPUs (Intel Xeon)."]}}